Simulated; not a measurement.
{"formula": "Pa(SO4)2I", "space_group": "P-3m1", "property": "refractive index and optical absorption", "method": {"name": "r²SCAN by independent particles, moved to HSE06's gap, without excitons, local fields, phonons or spin–orbit coupling", "program": "dft", "known_error": "In our tests on 54 crystals with direct gaps over 1.2 eV, it missed the refractive index measured below the gap by 3% on average, while Abbe numbers were about a quarter too high, and absorption near the edge was often only half the measured."}, "notes": ["The onsets share the error of HSE06's gap. In our three tests on gaps that end in an empty f level, HSE06 without spin–orbit coupling lay 0 to 1.1 eV above the measured optical gap.", "The remaining notes are on the crystal's structure and ground state.", "Few compounds of Pa have been made, so a missing competing phase is likelier than usual.", "Where empty 5f levels set the gap, that in r²SCAN can be far narrower than a hybrid functional's, and we haven't tested it against measurement.", "With spin–orbit coupling a gap in r²SCAN is usually too narrow, so it needn't be nearer the real one than the gap without."], "caution": "Some of these results are doubtful; see the notes after them.", "structure": {"cell": {"a": 6.046, "c": 6.362}, "sites": [["Pa", "1a", 0, 0, 0], ["S", "2d", "1/3", "2/3", 0.2146], ["I", "1b", 0, 0, 0.5], ["O", "2d", "1/3", "2/3", 0.4374], ["O", "6i", 0.202, 0.798, 0.1223]], "relaxed_in": "r²SCAN", "starting_structure": "a calculated one from the Alexandria database"}, "values": {"refractive_index_at_long_wavelengths": 2.11, "electronic_permittivity": 4.52, "refractive_index_at_589_nm": 2.16, "refractive_index_at_589_nm_by_polarisation": {"across c": 1.97, "along c": 2.53}, "birefringence_at_long_wavelengths": 0.583, "birefringence_at_589_nm": 0.564, "abbe_number": null, "onset_of_direct_absorption_at_1_per_μm_eV": 1.88, "onset_above_band_gap_eV": 0.16, "onset_of_direct_absorption_at_10_per_μm_eV": 1.97, "direct_absorption_at_589_nm_per_μm": 32, "efficiency_of_an_ideal_solar_cell_0.5_μm_thick_by_direct_absorption_percent": 22.6}, "ground_state": {"method": "r²SCAN", "program": "dft", "energy_above_hull_meV_per_atom": 54, "magnetic_order": "none"}, "notes_on_the_results": {"notes": ["Every transition is moved up by 0.69 eV, which makes the least direct gap 1.78 eV, as in HSE06. The band gap in HSE06 is 1.72 eV, and without phonons nothing is absorbed between the two.", "The transition across r²SCAN's least direct gap, at L, is forbidden or nearly so: its Kane energy 2|p|²/m is under 0.01 eV. No transition at that point up to 3.0 eV higher has a mean Kane energy of 1 eV.", "The polarisations' onsets lie close together: their spread, from where one reaches 1 per μm to where all do, is 0.07 eV.", "Up to 9 eV, the mean ε₂, smoothed by 0.1 eV, has 5 peaks, of which the lowest in energy and the most prominent are 7.0 at 2.1 eV, 4.0 at 3.2 eV, 3.1 at 3.7 eV and 2.8 at 6.1 eV.", "Light of 589 nm lies above the direct gap, so the index there is the real part of a complex one, which we haven't tested and which can change fast with the wavelength. The mean index doesn't rise from 656 nm to 486, where it is 2.86 and 1.78, so it has no Abbe number.", "The mean indices, the absorption, its onsets and the efficiency are from n and k averaged over the three principal polarisations, whose permittivities are the eigenvalues of the complex tensor. The electronic permittivity is the mean of those eigenvalues in the static limit, and so needn't be the mean index squared. At 589 nm the three polarisations have indices of 1.97, 1.97 and 2.53, and coefficients 4πk/λ of 4.8, 4.8 and 86 per μm. Where the polarisations differ much, a real film or powder can be far from their mean, depending on its grains' size and orientation. Strong transitions at lower photon energies push at least one polarisation's ε₁ near or below zero there. Local fields and those transitions' lifetimes would move and weaken that resonance, so the values at this wavelength are only rough.", "Sunlight (AM1.5G) offers 21.9 mA/cm² above the band gap of 1.72 eV, of which a film 500 nm thick on a mirror, with no reflection at its front, absorbs 17.4 by direct transitions. With only the radiative loss of a perfect absorber with that gap, a film's efficiency would be 22.6%.", "Local fields, which are strong in a molecule or a molecular ion, would lower the index most along its bonds, and can halve the birefringence. If p, d or f levels of Pa and I form a band edge, spin–orbit coupling mixes them, which can brighten a weak or forbidden transition, though not one that parity forbids. r²SCAN misplaces the f levels of Pa, so the transitions from or to them are unreliable.", "Spin–orbit coupling, which is left out, narrows the least direct gap by 0.44 eV, and may move the onsets by as much. A solar cell's efficiency could be far from this one."]}, "run_times": {"this_property": ["HSE06 single point with band energies (12 atoms, 5×5×5 k-mesh, bands at 5 k-points): 91 s on 16 vCPUs (Intel Xeon).", "r²SCAN single point with independent-particle optics (12 atoms, 5×5×5 k-mesh, 99 bands, k·p interpolation between the k-points): 42 s on 4 vCPUs (Intel Xeon).", "r²SCAN single point with independent-particle optics (12 atoms, 5×5×5 k-mesh, 1 k-point for the optics, 29 empty bands): 15 s on 4 vCPUs (Intel Xeon).", "Together these used 28 vCPU-minutes."]}}